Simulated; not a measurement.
{"formula": "LaPt2Zn3", "space_group": "P6/mmm", "property": "optical response and colour of a metal", "method": {"name": "r²SCAN", "program": "dft", "known_error": "In our tests on 21 metals, its reflectance near 633 nm missed the measured one by 4 percentage points in the median, but by 19 to 28 in copper, TiN and AuAl₂, and in an earlier test by 38 in VN."}, "notes": ["The spectrum is that of independent particles, without local fields or spin–orbit coupling. The free electrons' damping isn't calculated, but taken as 0.1 eV. The transitions between bands are smeared by 0.1 eV, and their lifetimes, which would smooth peaks and dips, are left out.", "A reflectance is a flat surface's at normal incidence, and the colour is that of its mirror reflection in daylight. They and ε are means over polarisations. The film is free-standing and has that mean ε, and the sunlight is AM1.5G. The sphere is far smaller than the wavelength, and a value for a range is a mean over photon energy.", "r²SCAN misplaces the f levels of La, so the transitions from or to them are unreliable.", "The lowest plasmon is taken as the first energy at which ε₁ rises through zero with an ε₂ under 2, or under 5 if that zero is sharp. The strongest peak of energy loss can lie far higher. Over 8 eV ε₁ often grazes zero, so the plasmon can be many eV wide, and another zero could have counted. Its energy hasn't been tested against measurement."], "structure": {"cell": {"a": 5.461, "c": 4.21}, "sites": [["La", "1a", 0, 0, 0], ["Pt", "2c", "1/3", "2/3", 0], ["Zn", "3g", 0.5, 0, 0.5]], "relaxed_in": "r²SCAN", "starting_structure": "a calculated one from the Open Quantum Materials Database"}, "values": {"unscreened_plasma_energy_of_free_electrons_eV": 5.94, "least_unscreened_plasma_energy_over_polarisations_eV": 4.29, "polarisation_of_plasmon_and_onset": "along c", "lowest_plasmon_eV": 12.09, "interband_onset_eV": null, "reflectance_percent": {"450 nm": 41, "550 nm": 56, "633 nm": 65, "650 nm": 66}, "permittivity_at_633_nm": {"ε1": -9.2, "ε2": 10}, "interband_ε2": {"0.5 eV": 69, "0.75 eV": 40, "1 eV": 32, "1.25 eV": 19, "1.5 eV": 12, "2 eV": 9.2, "3 eV": 8.8, "5 eV": 8.7}, "plasmonic_quality_−ε1/ε2_at_633_nm": 0.91, "colour_CIELAB": {"L*": 80, "a*": 3, "b*": 15, "C*": 15}, "sunlight_absorbed_by_an_opaque_piece_percent": 33, "daylight_through_a_10_nm_film_percent": 45, "width_of_hyperbolic_range_eV": 0.0, "absorption_of_a_small_sphere_in_water_um2_per_um3": {"400 to 700 nm": 26, "700 to 1350 nm": 4.3}, "mean_interband_ε2_from_800_to_2500_nm": 32}, "ground_state": {"method": "r²SCAN", "program": "dft", "energy_above_hull_meV_per_atom": 29, "magnetic_order": "none"}, "notes_on_the_results": {"notes": ["The free electrons' plasma energy is 5.94 eV (4.3 across c and 8.3 along c). The plasmon is given for light polarised along c, where the crystal conducts best. That polarisation's ε₁ first rises through zero at 3.92 eV, but with an ε₂ of 5.1 that is too damped to count as a plasmon. The lowest zero that is sharp, or has little loss, is the plasmon at 12.09 eV.", "Up to 8 eV, the mean ε₂ of the transitions between bands has local peaks of 8.8 at 3.0 eV and 9.5 at 4.4 eV. For light polarised along c, the ε₂ of the transitions between bands is already over 1 at 0.3 eV, the lowest energy that is looked at, so no onset is given. A clear window, in which it stays under 1 just above the plasmon, is looked for only where the plasmon lies under 5 eV.", "At 633 nm, by axis, ε is −5.7 + 11i across c and −16 + 8.0i along c. Depending on the polarisation, it reflects 57% across c and 82% along c, a contrast of 24 points by the unrounded values.", "Between 0.5 and 5 eV, a small sphere of it in water absorbs with its most prominent peak at 3.64 eV, where its cross-section for each volume is 49 μm² per μm³ and ε is −2.9 + 4.6i for the polarisation that absorbs most. The sphere's plasmon needs ε₁ near −3.5 and a small ε₂.", "From 2.38 eV to 3.91 eV, ε₁ is negative for one polarisation and positive for another, and that is the widest of several such stretches. But to count as hyperbolic it has to be larger in size than ε₂ in both, and no such range is 0.05 eV wide. Within that stretch it comes nearest at 3.73 eV, where ε is 3.0 + 7.7i across c and −1.7 + 4.3i along c."]}, "run_times": {"this_property": ["r²SCAN single point with independent-particle optics (6 atoms, 640 k-points, 98 bands, k·p interpolation between the k-points): 68 s on 4 vCPUs (AMD EPYC)."]}}